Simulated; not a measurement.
{"formula": "C15H8F3NO2", "space_group": "Cc", "property": "spin–orbit splittings at the band edges", "method": {"name": "r²SCAN with spin–orbit coupling", "program": "dft", "known_error": "In our tests on 11 semiconductors with no atom heavier than tellurium, r²SCAN's split-off energies were typically 5% under the measured ones (in Carrier and Wei, arXiv:cond-mat/0403409), while its gaps are usually too narrow, and its spin splittings have had only one test against measurement (Sakano et al., arXiv:1205.3005)."}, "notes": ["The bands, and so the gap, were made self-consistent with spin–orbit coupling, with no atom moved.", "Coordinates of k are in the reciprocal axes of the conventional cell.", "The remaining notes are on the crystal's structure and ground state.", "In a crystal of molecules, the gap in r²SCAN+rVV10 was typically 35 to 45% narrower than by G₀W₀ in our tests."], "structure": {"cell": {"a": 27.087, "b": 5.589, "c": 7.75, "beta": 95.44}, "sites": [["C", "4a", 0, 0.0156, 0], ["C", "4a", 0.0035, 0.4574, 0.8216], ["C", "4a", 0.0452, 0.1192, 0.9692], ["C", "4a", 0.047, 0.3369, 0.8816], ["C", "4a", 0.1674, 0.1918, 0.3124], ["C", "4a", 0.2226, 0.2057, 0.3243], ["C", "4a", 0.2457, 0.4088, 0.2655], ["C", "4a", 0.2505, 0.0168, 0.3991], ["C", "4a", 0.2971, 0.4224, 0.2805], ["C", "4a", 0.3018, 0.0292, 0.4144], ["C", "4a", 0.3247, 0.232, 0.3547], ["C", "4a", 0.4048, 0.4272, 0.4538], ["C", "4a", 0.4073, 0.0672, 0.3049], ["C", "4a", 0.4573, 0.3639, 0.4401], ["C", "4a", 0.4589, 0.1473, 0.3528], ["H", "4a", 0.0046, 0.3744, 0.2525], ["H", "4a", 0.0795, 0.0296, 0.0141], ["H", "4a", 0.0826, 0.4126, 0.8596], ["H", "4a", 0.2237, 0.4464, 0.7053], ["H", "4a", 0.2323, 0.1398, 0.9456], ["H", "4a", 0.316, 0.4237, 0.7327], ["H", "4a", 0.3242, 0.1158, 0.972], ["H", "4a", 0.4984, 0.3472, 0.0681], ["O", "4a", 0.3878, 0.4025, 0.0242], ["O", "4a", 0.3927, 0.109, 0.7253], ["N", "4a", 0.3769, 0.243, 0.3693], ["F", "4a", 0.1456, 0.3174, 0.1775], ["F", "4a", 0.1489, 0.2805, 0.4562], ["F", "4a", 0.1506, 0.0351, 0.7952]], "relaxed_in": "r²SCAN+rVV10", "starting_structure": "a measured one from the Crystallography Open Database"}, "values": {"r²SCAN_gap_without_the_coupling_eV": 3.0, "r²SCAN_gap_with_the_coupling_eV": 3.0, "valence_top_at": "zone-boundary point k = (1, 0, 0)", "conduction_bottom_at": "Γ", "valence_spin_splitting_meV": 0, "valence_spin_splitting_coefficient_α_eV_Å": "under 0.05", "conduction_spin_splitting_meV": 0, "conduction_spin_splitting_coefficient_α_eV_Å": "under 0.05"}, "ground_state": {"method": "r²SCAN+rVV10", "program": "dft", "energy_above_hull_meV_per_atom": 269, "magnetic_order": "none"}, "notes_on_the_results": {"notes": ["Without the coupling, neither edge is a threefold level that lies clear of the other bands, so no split-off energy is given.", "Spins at the valence edge: the band's two branches lie within 1 meV of each other. Near the zone-boundary point k = (1, 0, 0) they have no splitting that is linear in k, or one with a coefficient under 0.05 eV Å.", "Spins at the conduction edge: the band's two branches lie within 1 meV of each other. Near Γ they have no splitting that is linear in k, or one with a coefficient under 0.05 eV Å.", "The remaining notes are on the crystal's structure and ground state.", "Its volume ends 5% smaller than in the measured structure from which it began. The calculation leaves out thermal and zero-point expansion."]}, "run_times": {"this_property": ["r²SCAN single point, 2 runs (58 atoms): 28 s (25 k-points) and 31 s (80 k-points) on 16 vCPUs (Intel Xeon).", "r²SCAN single point with band energies, 2 runs (58 atoms, 25 k-points): 18 s (bands at 10 k-points) and 24 s (bands at 54 k-points) on 16 vCPUs.", "r²SCAN+SOC single point with band energies (58 atoms, 25 k-points, with a search for the band edges over many further k-points): 76 s on 16 vCPUs (AMD EPYC).", "Together these used 47 vCPU-minutes."]}}